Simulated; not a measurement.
{"formula": "La4GeTe3", "space_group": "Cmmm", "property": "band gap", "method": {"name": "HSE06, without phonons or spin–orbit coupling, but for the values that name the coupling", "program": "dft", "known_error": "In our tests HSE06 closed several narrow gaps, of up to 0.3 eV, and an optical one of 0.75 eV. A zero can also be false where the real crystal has a lower symmetry."}, "notes": ["The calculation keeps the crystal's symmetry, so it could miss a gap that needs orbitals or charges to order, or atoms to pair."], "structure": {"cell": {"a": 9.153, "b": 12.848, "c": 4.512}, "sites": [["La", "4g", 0.2706, 0, 0], ["La", "4j", 0, 0.2621, 0.5], ["Ge", "2c", 0.5, 0, 0.5], ["Te", "2d", 0, 0, 0.5], ["Te", "4e", 0.25, 0.25, 0]], "relaxed_in": "r²SCAN+rVV10", "starting_structure": "a calculated one from the Open Quantum Materials Database"}, "values": {"band_gap_eV": 0.0, "band_gap_with_spin_orbit_eV": 0.0}, "ground_state": {"method": "r²SCAN+rVV10", "program": "dft", "energy_above_hull_meV_per_atom": 3, "band_gap_eV": 0.0, "band_gap_with_spin_orbit_eV": 0.0, "magnetic_order": "none"}, "notes_on_the_results": {"notes": ["When HSE06 is made self-consistent with spin–orbit coupling, there is still no gap."]}, "run_times": {"this_property": ["HSE06 single point with band energies (8 atoms, 54 k-points, bands at 9 k-points): 3.8 min on 16 vCPUs (AMD EPYC).", "r²SCAN+SOC single point with band energies (8 atoms, 120 k-points, with a search for the band edges over many further k-points): 23 s on 16 vCPUs (AMD EPYC).", "HSE06+SOC single point with band energies (8 atoms, 54 k-points, bands at 3 k-points): 2.1 min on 32 vCPUs (AMD EPYC).", "r²SCAN single point, 2 runs (8 atoms): 11 s (32 k-points) and 29 s (336 k-points) on 4 vCPUs.", "r²SCAN single point with band energies (8 atoms, 180 k-points, bands at 166 k-points): 15 s on 16 vCPUs (AMD EPYC).", "Together these used 2.3 vCPU-hours."]}}